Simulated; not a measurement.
{"formula": "PdIrTe3", "space_group": "Cmc2_1", "property": "optical response and colour of a metal", "method": {"name": "r²SCAN", "program": "dft", "known_error": "In our tests on 21 metals, its reflectance near 633 nm missed the measured one by 4 percentage points in the median, but by 19 to 28 in copper, TiN and AuAl₂, and in an earlier test by 38 in VN."}, "notes": ["The spectrum is that of independent particles, without local fields or spin–orbit coupling. The free electrons' damping isn't calculated, but taken as 0.1 eV. The transitions between bands are smeared by 0.1 eV, and their lifetimes, which would smooth peaks and dips, are left out.", "A reflectance is a flat surface's at normal incidence, and the colour is that of its mirror reflection in daylight. They and ε are means over polarisations. The film is free-standing and has that mean ε, and the sunlight is AM1.5G. The sphere is far smaller than the wavelength, and a value for a range is a mean over photon energy.", "The lowest plasmon is taken as the first energy at which ε₁ rises through zero with an ε₂ under 2, or under 5 if that zero is sharp. The strongest peak of energy loss can lie far higher. Over 8 eV ε₁ often grazes zero, so the plasmon can be many eV wide, and another zero could have counted. Its energy hasn't been tested against measurement."], "values": {"unscreened_plasma_energy_of_free_electrons_eV": 3.09, "least_unscreened_plasma_energy_over_polarisations_eV": 2.8, "polarisation_of_plasmon_and_onset": "along c", "lowest_plasmon_eV": 18.24, "interband_onset_eV": null, "reflectance_percent": {"450 nm": 45, "550 nm": 44, "633 nm": 46, "650 nm": 47}, "permittivity_at_633_nm": {"ε1": 4.0, "ε2": 15}, "interband_ε2": {"0.5 eV": 47, "0.75 eV": 34, "1 eV": 28, "1.25 eV": 24, "1.5 eV": 18, "2 eV": 15, "3 eV": 14, "5 eV": 8.3}, "colour_CIELAB": {"L*": 72, "a*": 0, "b*": -1, "C*": 1}, "sunlight_absorbed_by_an_opaque_piece_percent": 49, "daylight_through_a_10_nm_film_percent": 29, "width_of_hyperbolic_range_eV": 0.0, "absorption_of_a_small_sphere_in_water_um2_per_um3": {"400 to 700 nm": 14, "700 to 1350 nm": 6.4}, "mean_interband_ε2_from_800_to_2500_nm": 30}, "structure": {"cell": {"a": 4.052, "b": 21.007, "c": 5.511}, "sites": [["Pd", "4a", 0, 0.0184, 0], ["Ir", "4a", 0, 0.3249, 0.0086], ["Te", "4a", 0, 0.1294, 0.2441], ["Te", "4a", 0, 0.2119, 0.7956], ["Te", "4a", 0, 0.444, 0.1996]], "relaxed_in": "r²SCAN", "starting_structure": "a calculated one from the Alexandria database"}, "ground_state": {"method": "r²SCAN", "program": "dft", "energy_above_hull_meV_per_atom": 42, "magnetic_order": "none"}, "notes_on_the_results": {"notes": ["The free electrons' plasma energy is 3.09 eV (2.9 along a, 2.8 along b and 3.5 along c). The plasmon is given for light polarised along c, where the crystal conducts best. That polarisation's ε₁ first rises through zero at 1.45 eV, but with an ε₂ of 16 that is too damped to count as a plasmon. The lowest zero that is sharp, or has little loss, is the plasmon at 18.24 eV.", "For light polarised along c, the ε₂ of the transitions between bands is already over 1 at 0.3 eV, the lowest energy that is looked at, so no onset is given. A clear window, in which it stays under 1 just above the plasmon, is looked for only where the plasmon lies under 5 eV.", "At 633 nm, depending on the polarisation, it reflects 44% along a, 49% along b and 45% along c, a contrast of 4 points by the unrounded values.", "The absorption of a small sphere of it in water has no strong, clear peak between 0.5 and 5 eV, but rises to 58 μm² per μm³ by 5 eV. The sphere's plasmon needs ε₁ near −3.5 and a small ε₂.", "From 3.09 eV to 5.88 eV, ε₁ is negative for one polarisation and positive for another, and that is the widest of several such stretches. But to count as hyperbolic it has to be larger in size than ε₂ in both, and no such range is 0.05 eV wide. Within that stretch it comes nearest at 3.24 eV, where ε is 4.0 + 12i along a, 2.4 + 15i along b and −2.2 + 14i along c."]}, "run_times": {"this_property": ["r²SCAN single point with independent-particle optics (10 atoms, 336 k-points, 168-point k-mesh for the optics, 170 bands, k·p interpolation between the k-points): 3.0 min on 4 vCPUs (AMD EPYC)."]}}